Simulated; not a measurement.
{"series": "Responses to fields and strains: Fluorite oxides with 2 Si on cation sites, in a cell of 32 formula units, as a (111) film at +1% strain", "what_changes": "the host", "about": "These values are gathered from the members' own records, and the series may have further members that aren't given here. A pair of members is compared in the methods that have both. The methods disagree on it if two put it in opposite orders, each by more than any stated margin, and it's otherwise too close to tell if one is within that margin. Signs are counted likewise. A percentage is null where the mean size is within the margin. Agreement between methods doesn't show that they're right.", "quantities": [{"quantity": "the polar phase's static permittivity normal to the film", "methods_and_checks": ["DFT, for one domain at 0 K, from structures that the learned potential PET-MAD proposed. Each functional has its own relaxations. Against measurements, the static permittivity of stress-free cells in r²SCAN+rVV10 had errors of −31 to +145% (8 values) in HfO2 and its alloys and −11 to +27% (6 values) in ZrO2 and its alloys."], "members": [{"member": "Hf0.5Zr0.5O2", "note": "No value in r²SCAN+rVV10. It distorted past our own limits for counting it as that phase, or changed its variant."}, {"member": "HfO2", "r²SCAN+rVV10": 24.3, "r²SCAN": 24.8, "PBEsol": 26.8, "LDA": 25.3}, {"member": "ZrO2", "note": "In r²SCAN+rVV10 the polar cell lies 26% of the way from the pure phase to the tetragonal phase, so its piezoelectric constants can be far from an undistorted one's.", "r²SCAN+rVV10": 27.7, "PBEsol": 29.2, "LDA": 27.5}], "agreement": {"margin": 0.3, "all methods": {"on_each_member's_sign": {"agree": 2, "disagree": 0}, "on_each_pair's_order": {"agree": 1, "disagree": 0}}, "PBEsol against r²SCAN+rVV10": {"on_each_member's_sign": {"agree": 2, "disagree": 0}, "on_each_pair's_order": {"agree": 1, "disagree": 0}, "mean_difference": 2.0, "mean_absolute_difference_as_percent_of_the_mean_size": 7.7, "mean_absolute_difference_in_changes_between_members_as_percent_of_their_mean_size": 29.4}, "LDA against r²SCAN+rVV10": {"on_each_member's_sign": {"agree": 2, "disagree": 0}, "on_each_pair's_order": {"agree": 1, "disagree": 0}, "mean_difference": 0.4, "mean_absolute_difference_as_percent_of_the_mean_size": 2.3, "mean_absolute_difference_in_changes_between_members_as_percent_of_their_mean_size": 35.3}}}, {"quantity": "the polar phase's e33, in C/m²", "methods_and_checks": ["DFT, for one domain at 0 K, from structures that the learned potential PET-MAD proposed. Each functional has its own relaxations. Signs are for an axis along the polarisation, as counted from the fluorite structure. This quantity wasn't checked against measurements in HfO2 or ZrO2."], "members": [{"member": "Hf0.5Zr0.5O2", "note": "No value in r²SCAN+rVV10. It distorted past our own limits for counting it as that phase, or changed its variant."}, {"member": "HfO2", "r²SCAN+rVV10": -2.23, "r²SCAN": -2.69, "PBEsol": -2.15, "LDA": -2.01}, {"member": "ZrO2", "note": "In r²SCAN+rVV10 the polar cell lies 26% of the way from the pure phase to the tetragonal phase, so its piezoelectric constants can be far from an undistorted one's.", "r²SCAN+rVV10": -1.36, "PBEsol": -1.23, "LDA": -1.74}], "agreement": {"margin": 0.015, "all methods": {"on_each_member's_sign": {"agree": 2, "disagree": 0}, "on_each_pair's_order": {"agree": 1, "disagree": 0}}, "PBEsol against r²SCAN+rVV10": {"on_each_member's_sign": {"agree": 2, "disagree": 0}, "on_each_pair's_order": {"agree": 1, "disagree": 0}, "mean_difference": 0.105, "mean_absolute_difference_as_percent_of_the_mean_size": 5.8, "mean_absolute_difference_in_changes_between_members_as_percent_of_their_mean_size": 5.7}, "LDA against r²SCAN+rVV10": {"on_each_member's_sign": {"agree": 2, "disagree": 0}, "on_each_pair's_order": {"agree": 1, "disagree": 0}, "mean_difference": -0.08, "mean_absolute_difference_as_percent_of_the_mean_size": 16.7, "mean_absolute_difference_in_changes_between_members_as_percent_of_their_mean_size": 69.0}}}, {"quantity": "the polar phase's d33 with its plane clamped, in pm/V", "methods_and_checks": ["DFT, for one domain at 0 K, from structures that the learned potential PET-MAD proposed. Each functional has its own relaxations. Signs are for an axis along the polarisation, as counted from the fluorite structure. This quantity wasn't checked against measurements in HfO2 or ZrO2."], "members": [{"member": "Hf0.5Zr0.5O2", "note": "No value in r²SCAN+rVV10. It distorted past our own limits for counting it as that phase, or changed its variant."}, {"member": "HfO2", "r²SCAN+rVV10": -1.49, "r²SCAN": -3.63, "PBEsol": 0.28, "LDA": -0.64}, {"member": "ZrO2", "note": "In r²SCAN+rVV10 the polar cell lies 26% of the way from the pure phase to the tetragonal phase, so its piezoelectric constants can be far from an undistorted one's.", "r²SCAN+rVV10": 0.41, "PBEsol": 0.84, "LDA": 0.34}], "agreement": {"margin": 0.05, "all methods": {"on_each_member's_sign": {"agree": 1, "disagree": 1}, "on_each_pair's_order": {"agree": 1, "disagree": 0}}, "PBEsol against r²SCAN+rVV10": {"on_each_member's_sign": {"agree": 1, "disagree": 1}, "on_each_pair's_order": {"agree": 1, "disagree": 0}, "mean_difference": 1.1, "mean_absolute_difference_as_percent_of_the_mean_size": 115.8, "mean_absolute_difference_in_changes_between_members_as_percent_of_their_mean_size": 70.5}, "LDA against r²SCAN+rVV10": {"on_each_member's_sign": {"agree": 2, "disagree": 0}, "on_each_pair's_order": {"agree": 1, "disagree": 0}, "mean_difference": 0.39, "mean_absolute_difference_as_percent_of_the_mean_size": 48.4, "mean_absolute_difference_in_changes_between_members_as_percent_of_their_mean_size": 48.4}}}, {"quantity": "the tetragonal phase's static permittivity normal to the film, with its fourfold axis at about 55° to the film's normal", "methods_and_checks": ["DFT, for one domain at 0 K, from structures that the learned potential PET-MAD proposed. Each functional has its own relaxations. Against measurements, the static permittivity of stress-free cells in r²SCAN+rVV10 had errors of −31 to +145% (8 values) in HfO2 and its alloys and −11 to +27% (6 values) in ZrO2 and its alloys."], "members": [{"member": "Hf0.5Zr0.5O2", "note": "In every method the tetragonal cell has distorted with the cell's own period, and only 37 to 43% of the Hf and Zr that could have eight bonds keep them. That can halve its permittivity.", "r²SCAN+rVV10": 35.2, "r²SCAN": 38.2, "PBEsol": 36.4, "LDA": 29.9}, {"member": "HfO2", "note": "In every method the tetragonal cell has distorted with the cell's own period, and only 33 to 40% of the Hf and Zr that could have eight bonds keep them. That can halve its permittivity.", "r²SCAN+rVV10": 44.4, "r²SCAN": 49.1, "PBEsol": 50.2, "LDA": 36.6}, {"member": "ZrO2", "note": "In r²SCAN+rVV10, r²SCAN and PBEsol the tetragonal cell has distorted with the cell's own period, and only 40 to 53% of the Hf and Zr that could have eight bonds keep them. That can halve its permittivity. The other methods are in a less distorted form.", "r²SCAN+rVV10": 30.5, "r²SCAN": 31.1, "PBEsol": 31.7, "LDA": 28.4}], "agreement": {"margin": 0.4, "all methods": {"on_each_member's_sign": {"agree": 3, "disagree": 0}, "on_each_pair's_order": {"agree": 3, "disagree": 0}}, "r²SCAN against r²SCAN+rVV10": {"on_each_member's_sign": {"agree": 3, "disagree": 0}, "on_each_pair's_order": {"agree": 3, "disagree": 0}, "mean_difference": 2.77, "mean_absolute_difference_as_percent_of_the_mean_size": 7.5, "mean_absolute_difference_in_changes_between_members_as_percent_of_their_mean_size": 29.5}, "PBEsol against r²SCAN+rVV10": {"on_each_member's_sign": {"agree": 3, "disagree": 0}, "on_each_pair's_order": {"agree": 3, "disagree": 0}, "mean_difference": 2.73, "mean_absolute_difference_as_percent_of_the_mean_size": 7.4, "mean_absolute_difference_in_changes_between_members_as_percent_of_their_mean_size": 33.1}, "LDA against r²SCAN+rVV10": {"on_each_member's_sign": {"agree": 3, "disagree": 0}, "on_each_pair's_order": {"agree": 3, "disagree": 0}, "mean_difference": -5.07, "mean_absolute_difference_as_percent_of_the_mean_size": 13.8, "mean_absolute_difference_in_changes_between_members_as_percent_of_their_mean_size": 41.0}}}, {"quantity": "the monoclinic phase's static permittivity normal to the film, with its long axis (when stress-free) at about 55° to the film's normal, its twofold axis at about 55° to the film's normal and the normal within its acute angle"}]}